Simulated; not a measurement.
{"formula": "MgRh2Ga2", "space_group": "P4/mbm", "property": "electric field gradients and quadrupole couplings", "method": {"name": "r²SCAN", "program": "dft", "known_error": "In our tests on 74 crystals, 83 quadrupole couplings of various elements lay typically 10% from the measured ones, and within 25% four times in five, though small ones can be far off."}, "notes": ["The gradients are for atoms at rest. Vzz is the tensor's principal value of largest size. A coupling is the size of eQVzz/h, for the isotope's tabulated quadrupole moment Q (Stone, IAEA, INDC(NDS)-0833, 2021)."], "caution": "Some of these results are doubtful; see the notes after them.", "structure": {"cell": {"a": 7.13, "c": 2.952}, "sites": [["Mg", "2a", 0, 0, 0], ["Rh", "4g", 0.1489, 0.6489, 0], ["Ga", "4h", 0.3519, 0.8519, 0.5]], "relaxed_in": "r²SCAN", "starting_structure": "a calculated one from the Alexandria database"}, "values": {"sites": {"Mg": {"Vzz_1e21_V_per_m2": 3.06, "asymmetry": 0.0, "isotope": "25Mg", "quadrupole_coupling_size_MHz": 14.7, "highest_NQR_line_MHz": 4.41}, "Rh": {"Vzz_1e21_V_per_m2": -4.26, "asymmetry": 0.87}, "Ga": {"Vzz_1e21_V_per_m2": -5.28, "asymmetry": 0.19, "Vzz_axis": "at right angles to c", "isotope": "69Ga", "quadrupole_coupling_size_MHz": 21.9, "highest_NQR_line_MHz": 11.0}}}, "ground_state": {"method": "r²SCAN", "program": "dft", "energy_above_hull_meV_per_atom": 43, "magnetic_order": "none"}, "notes_on_the_results": {"notes": ["By Löwdin's projections, Ga's p orbital along the axis of Vzz holds 0.83 electrons, and the two across it 0.81 each on average. These counts move charge from anions to cations, so they compare only between sites with like neighbours, and to about 0.03 electron. In our tests an imbalance of under 0.2 electron followed the gradient poorly.", "At Mg and Rh, a coarser mesh of k-points may change the gradient by up to a quarter, or by 0.04 × 10²¹ V/m² where it is small.", "Where the asymmetry is near 1, Vzz's sign and axis say little.", "The remaining notes are on the crystal's structure and ground state.", "Another structure of this formula, one from OQMD in space group P4/mbm too but with its atoms arranged differently, lies 24 meV per atom below the crystal."]}, "run_times": {"this_property": ["r²SCAN single point with electric field gradients (10 atoms, 2,560 k-points): 16 s on 16 vCPUs (AMD EPYC).", "r²SCAN single point with electric field gradients (10 atoms, 1,274 k-points): 33 s on 4 vCPUs (AMD EPYC).", "r²SCAN single point (10 atoms, 550 k-points): 25 s on 4 vCPUs (AMD EPYC).", "Together these used 8.1 vCPU-minutes."]}}